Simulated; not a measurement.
{"material": "amorphous Al₂O₃ on InP", "family": "amorphous insulators on silicon, germanium and other cubic channels", "design": {"channel": "InP", "host": "Al", "guest": null, "share": 0.4, "nitrogen": 0}, "what": "one periodic stack of amorphous Al₂O₃ and InP(001), with two interfaces", "formula": "Al68In48O114P40", "method": "A stack is periodic, with two abrupt interfaces on InP(001), and has no native oxide, interlayer, hydrogen or fixed charge. Both of the channel's faces end in In. The insulator has just enough extra anions to take the electrons of the faces' cut bonds. The insulator was melted and quenched between the faces by the learned potential PET-MAD, with every mass set to 25 u, under restraints that keep the channel whole, its back bonds free of anions, the anions apart and the film unpolarised. Then r²SCAN relaxed it for up to about eight steps at one k-point, with the channel's inner planes held, and lined up the two sides by the potentials at their atoms. The insulator's edges are medians over 6 cells of the glass alone, which PET-MAD quenched and r²SCAN relaxed. They are from PBE0 with 1/ε∞ of exact exchange, in one snapshot of PET-MAD's zero-point and 300 K vibrations. The channel's edges are HSE06's at r²SCAN's lattice, with the valence edge raised as spin–orbit coupling raises r²SCAN's. The code is our DFT code, but for the channel's lattice and spin–orbit shift and the glass's ε∞, which are VASP's.", "check_against_measurements": {"summary": "This method failed its check, against internal photoemission from one group on 12 channels and photoemission from seven groups on silicon. Between channels, a change in the insulator's conduction edge over the channel's valence edge was 0.68 eV off (root mean square), where 0.5 was allowed and predicting no change gives 0.70. A change of insulator was 0.69 eV off for electrons, against 0.64, and 0.87 for holes, against 0.92. Without silica, both were about twice as far off as predicting no change. Against internal photoemission, the conduction edges of insulators other than silica lay 0.5 eV too low on silicon, on average, and 0.5 eV too high on germanium. Barriers for holes were 0.7 eV too high on average, and Al₂O₃'s and HfO₂'s on silicon 0.9 to 2.3 eV too high. Nine of the alloy channels weren't compared, SiGe among them. The channel's gap, which the barrier for electrons subtracts, is unchecked, as are the density, the permittivity and the bonds.", "properties": {}}, "caveats": ["The potential feels no long-range field, and it sets where the ions near the interface end up, and so the interface's dipole. Melting eight pairs again in r²SCAN moved their mean barriers by up to 0.7 eV, and the standard errors leave that out.", "A stack has a gap if r²SCAN gives it over 0.3 eV at its one k-point. The others are averaged in, and the mean is unsound if they are the majority.", "By our own rule, a cell is partly crystallised if its cations' strongest Bragg peak is over half a perfect crystal's. Glassy ones have 0.15 to 0.4 of it, and some lie between.", "The hybrid's gaps of these glasses can miss those of real films by about 2 eV either way. Silica's is 9.9 eV against a measured 8.9 (Afanas'ev and Stesmans, 2000)."], "against_photoemission": "In this design's mean, the insulator's conduction edge over the channel's valence edge is 0.21 eV above one group's measured value, and the barrier for holes is 0.99 eV above what follows from that group's gap of the insulator.", "this_stack": {"electron_barrier_ev": 2.848, "hole_barrier_ev": 3.073, "r2scan_gap_at_one_k_point_ev": 1.796}, "mean_of_all_stacks": {"electron_barrier_ev": 2.929, "hole_barrier_ev": 2.992, "percent_with_a_gap": 100.0}, "partly_crystallised": false, "strongest_bragg_peak_of_the_cations": 0.137, "mean_atom_of_the_channel_faces": {"bonds_to_insulator_anions": 2.188, "bonds_to_insulator_cations": 0.5, "bonds_along_the_face": 0.0, "share_with_under_four_bonds": 0.0}, "largest_force_left_ev_angstrom": 0.036, "quench_ps": 13.8, "structure_from_learned_potential": {"lattice_angstrom": [[11.81, 0.0, 0.0], [0.0, 11.81, 0.0], [0.0, 0.0, 32.962]], "sites_fractional": [["In", 0.9944, 0.0243, 0.4503], ["In", 0.2911, 0.2786, 0.4567], ["In", 0.0174, 0.4825, 0.4502], ["In", 0.2234, 0.7283, 0.4532], ["In", 0.4794, 0.9796, 0.4442], ["In", 0.7736, 0.2751, 0.4375], ["In", 0.5064, 0.5146, 0.4348], ["In", 0.7502, 0.7416, 0.4354], ["P", 0.1434, 0.364, 0.4054], ["P", 0.3771, 0.1324, 0.4057], ["P", 0.1208, 0.8814, 0.4084], ["P", 0.3634, 0.6371, 0.4011], ["P", 0.6289, 0.3769, 0.3976], ["P", 0.883, 0.1328, 0.3976], ["P", 0.6239, 0.8782, 0.3999], ["P", 0.8943, 0.6155, 0.4035], ["In", 0.0114, 0.2572, 0.3568], ["In", 0.2489, 0.0005, 0.3611], ["In", 0.006, 0.7569, 0.3593], ["In", 0.2501, 0.5003, 0.3584], ["In", 0.499, 0.2462, 0.3572], ["In", 0.7525, 0.0031, 0.3573], ["In", 0.4975, 0.7516, 0.357], ["In", 0.7588, 0.506, 0.3567], ["P", 0.125, 0.125, 0.3135], ["P", 0.375, 0.375, 0.3135], ["P", 0.125, 0.625, 0.3135], ["P", 0.375, 0.875, 0.3135], ["P", 0.625, 0.125, 0.3135], ["P", 0.875, 0.375, 0.3135], ["P", 0.625, 0.625, 0.3135], ["P", 0.875, 0.875, 0.3135], ["In", 0.0, 0.0, 0.2687], ["In", 0.25, 0.25, 0.2687], ["In", 0.0, 0.5, 0.2687], ["In", 0.25, 0.75, 0.2687], ["In", 0.5, 0.0, 0.2687], ["In", 0.75, 0.25, 0.2687], ["In", 0.5, 0.5, 0.2687], ["In", 0.75, 0.75, 0.2687], ["P", 0.125, 0.375, 0.2239], ["P", 0.375, 0.125, 0.2239], ["P", 0.125, 0.875, 0.2239], ["P", 0.375, 0.625, 0.2239], ["P", 0.625, 0.375, 0.2239], ["P", 0.875, 0.125, 0.2239], ["P", 0.625, 0.875, 0.2239], ["P", 0.875, 0.625, 0.2239], ["In", 0.0, 0.25, 0.1791], ["In", 0.25, 0.0, 0.1791], ["In", 0.0, 0.75, 0.1791], ["In", 0.25, 0.5, 0.1791], ["In", 0.5, 0.25, 0.1791], ["In", 0.75, 0.0, 0.1791], ["In", 0.5, 0.75, 0.1791], ["In", 0.75, 0.5, 0.1791], ["P", 0.125, 0.125, 0.1344], ["P", 0.375, 0.375, 0.1344], ["P", 0.125, 0.625, 0.1344], ["P", 0.375, 0.875, 0.1344], ["P", 0.625, 0.125, 0.1344], ["P", 0.875, 0.375, 0.1344], ["P", 0.625, 0.625, 0.1344], ["P", 0.875, 0.875, 0.1344], ["In", 0.9935, 0.0106, 0.0882], ["In", 0.2472, 0.2518, 0.09], ["In", 0.0004, 0.4995, 0.088], ["In", 0.2505, 0.7474, 0.0918], ["In", 0.4973, 0.0042, 0.0906], ["In", 0.7569, 0.2517, 0.0863], ["In", 0.5117, 0.4895, 0.0906], ["In", 0.7485, 0.7542, 0.0892], ["P", 0.1267, 0.3731, 0.0422], ["P", 0.3749, 0.1298, 0.0469], ["P", 0.1304, 0.8787, 0.049], ["P", 0.382, 0.6198, 0.0523], ["P", 0.6378, 0.3823, 0.0394], ["P", 0.8875, 0.1412, 0.0378], ["P", 0.624, 0.8859, 0.0454], ["P", 0.8807, 0.6355, 0.0445], ["In", 0.0556, 0.232, 0.9856], ["In", 0.2735, 0.9757, 0.0043], ["In", 0.9806, 0.7966, 0.0048], ["In", 0.2752, 0.4896, 0.006], ["In", 0.496, 0.2576, 0.0004], ["In", 0.7344, 0.0266, 0.9991], ["In", 0.5008, 0.7472, 0.0086], ["In", 0.7474, 0.5349, 0.9959], ["Al", 0.8922, 0.6249, 0.9102], ["O", 0.2323, 0.7514, 0.8074], ["Al", 0.2487, 0.9205, 0.7146], ["Al", 0.6549, 0.6433, 0.5118], ["O", 0.2646, 0.9846, 0.81], ["Al", 0.2599, 0.6774, 0.682], ["Al", 0.3818, 0.2637, 0.8711], ["O", 0.09, 0.3192, 0.8456], ["Al", 0.3084, 0.1245, 0.6418], ["Al", 0.1522, 0.3223, 0.8936], ["Al", 0.6755, 0.0882, 0.5199], ["O", 0.9211, 0.4483, 0.7587], ["O", 0.6819, 0.484, 0.7446], ["O", 0.0253, 0.9268, 0.6539], ["O", 0.1074, 0.8801, 0.7353], ["O", 0.127, 0.7943, 0.5949], ["O", 0.6723, 0.6757, 0.6519], ["Al", 0.0876, 0.8575, 0.5472], ["Al", 0.4207, 0.4476, 0.5243], ["O", 0.005, 0.7104, 0.7859], ["O", 0.3703, 0.1782, 0.5937], ["O", 0.4635, 0.1181, 0.7589], ["Al", 0.3861, 0.0675, 0.802], ["Al", 0.6575, 0.5155, 0.5786], ["Al", 0.0964, 0.7909, 0.9031], ["Al", 0.7369, 0.0203, 0.6944], ["Al", 0.9792, 0.922, 0.7071], ["Al", 0.165, 0.89, 0.6333], ["O", 0.8361, 0.7711, 0.9126], ["O", 0.1685, 0.9741, 0.5185], ["O", 0.2407, 0.769, 0.8995], ["Al", 0.5606, 0.2205, 0.6683], ["Al", 0.676, 0.3314, 0.7445], ["O", 0.4223, 0.6742, 0.6845], ["O", 0.0664, 0.8398, 0.8517], ["O", 0.8399, 0.8785, 0.9853], ["O", 0.6055, 0.6311, 0.974], ["O", 0.5663, 0.9338, 0.5954], ["O", 0.8569, 0.2938, 0.5599], ["O", 0.4245, 0.1633, 0.674], ["Al", 0.4145, 0.9016, 0.6003], ["Al", 0.4619, 0.7564, 0.7294], ["O", 0.7569, 0.6014, 0.5518], ["O", 0.7206, 0.3907, 0.8634], ["O", 0.4767, 0.7377, 0.9172], ["O", 0.2942, 0.9781, 0.62], ["Al", 0.815, 0.1153, 0.8953], ["O", 0.9117, 0.2007, 0.7892], ["O", 0.7258, 0.0444, 0.816], ["Al", 0.5637, 0.9003, 0.5393], ["Al", 0.8924, 0.2485, 0.5123], ["O", 0.099, 0.5788, 0.5612], ["O", 0.8418, 0.5346, 0.9453], ["O", 0.5532, 0.2909, 0.7152], ["Al", 0.9875, 0.2186, 0.8387], ["O", 0.8063, 0.0327, 0.6111], ["O", 0.2212, 0.9765, 0.8837], ["O", 0.4345, 0.7541, 0.6089], ["O", 0.613, 0.547, 0.8186], ["O", 0.2974, 0.3798, 0.8909], ["Al", 0.3704, 0.6897, 0.814], ["Al", 0.8701, 0.3605, 0.6066], ["O", 0.1558, 0.5673, 0.4774], ["O", 0.8559, 0.7948, 0.8313], ["O", 0.0002, 0.1533, 0.6382], ["O", 0.0395, 0.0004, 0.5731], ["O", 0.872, 0.9158, 0.4663], ["O", 0.4029, 0.9062, 0.5471], ["O", 0.0565, 0.0813, 0.8347], ["Al", 0.4129, 0.2189, 0.7254], ["Al", 0.5028, 0.8446, 0.8808], ["O", 0.0021, 0.1448, 0.5026], ["Al", 0.1734, 0.2041, 0.704], ["Al", 0.873, 0.7906, 0.7764], ["O", 0.7641, 0.4723, 0.6153], ["O", 0.0944, 0.3434, 0.9414], ["Al", 0.2078, 0.5489, 0.5296], ["O", 0.6353, 0.1509, 0.5665], ["Al", 0.6431, 0.2784, 0.8474], ["O", 0.8817, 0.9785, 0.8799], ["Al", 0.6282, 0.015, 0.8574], ["O", 0.8318, 0.6169, 0.6949], ["O", 0.8135, 0.2556, 0.64], ["O", 0.5305, 0.9801, 0.9004], ["O", 0.3537, 0.032, 0.9512], ["O", 0.2059, 0.1807, 0.894], ["O", 0.5521, 0.0182, 0.5006], ["O", 0.8061, 0.2757, 0.7206], ["Al", 0.2029, 0.0927, 0.8472], ["O", 0.2186, 0.6668, 0.7316], ["O", 0.0265, 0.2437, 0.7136], ["Al", 0.2266, 0.0677, 0.9267], ["Al", 0.0909, 0.2627, 0.619], ["Al", 0.8243, 0.5456, 0.7426], ["O", 0.8999, 0.2189, 0.8793], ["O", 0.5806, 0.1145, 0.9755], ["Al", 0.8287, 0.0711, 0.7798], ["Al", 0.0897, 0.6411, 0.6077], ["O", 0.3538, 0.8724, 0.4648], ["O", 0.6736, 0.1516, 0.8775], ["Al", 0.959, 0.0237, 0.6172], ["O", 0.1867, 0.61, 0.6446], ["Al", 0.4615, 0.6626, 0.5654], ["O", 0.6769, 0.6429, 0.8847], ["Al", 0.574, 0.6231, 0.9224], ["Al", 0.7104, 0.9108, 0.6145], ["O", 0.3794, 0.5651, 0.8391], ["Al", 0.9066, 0.2014, 0.6801], ["O", 0.5041, 0.5013, 0.9044], ["Al", 0.252, 0.8631, 0.8467], ["O", 0.7745, 0.8002, 0.5919], ["Al", 0.8073, 0.5963, 0.6432], ["O", 0.4715, 0.6742, 0.774], ["Al", 0.5221, 0.6679, 0.6442], ["O", 0.9294, 0.6424, 0.6138], ["Al", 0.3329, 0.7241, 0.9372], ["Al", 0.1404, 0.7455, 0.7647], ["O", 0.6517, 0.2504, 0.7909], ["O", 0.8677, 0.5907, 0.8557], ["O", 0.2777, 0.2606, 0.7343], ["Al", 0.2923, 0.8919, 0.5122], ["Al", 0.4872, 0.0836, 0.9347], ["O", 0.6154, 0.7378, 0.7274], ["O", 0.2066, 0.2366, 0.6517], ["O", 0.7124, 0.8903, 0.6693], ["O", 0.0299, 0.661, 0.8915], ["Al", 0.9306, 0.3063, 0.7509], ["Al", 0.3751, 0.4549, 0.9275], ["O", 0.1995, 0.7723, 0.516], ["Al", 0.5085, 0.227, 0.5807], ["Al", 0.6216, 0.6208, 0.77], ["Al", 0.7325, 0.5287, 0.8523], ["O", 0.6399, 0.8577, 0.858], ["O", 0.1424, 0.0803, 0.9707], ["O", 0.8867, 0.052, 0.6993], ["Al", 0.496, 0.4857, 0.8483], ["Al", 0.1182, 0.1083, 0.5358], ["O", 0.3803, 0.878, 0.7334], ["O", 0.3101, 0.5785, 0.9489], ["O", 0.4085, 0.4108, 0.4714], ["O", 0.7053, 0.0577, 0.7439], ["Al", 0.7192, 0.1648, 0.6141], ["O", 0.0272, 0.8576, 0.9428], ["O", 0.36, 0.5923, 0.5359], ["O", 0.2527, 0.1835, 0.5078], ["O", 0.4019, 0.8173, 0.844], ["O", 0.763, 0.1807, 0.4927], ["O", 0.5335, 0.5705, 0.603], ["O", 0.7222, 0.9517, 0.5348], ["O", 0.2385, 0.8254, 0.6721], ["O", 0.6297, 0.6151, 0.4595], ["O", 0.2221, 0.0585, 0.694], ["Al", 0.8805, 0.9094, 0.9331], ["O", 0.8646, 0.827, 0.7223], ["Al", 0.7383, 0.7546, 0.6965], ["O", 0.326, 0.1773, 0.8315], ["O", 0.6582, 0.11, 0.6621], ["O", 0.3485, 0.8081, 0.9812], ["Al", 0.8302, 0.8672, 0.513], ["O", 0.9469, 0.7993, 0.5389], ["O", 0.5573, 0.7457, 0.5351], ["Al", 0.2907, 0.2637, 0.5525], ["O", 0.9182, 0.9499, 0.7849], ["O", 0.7761, 0.6647, 0.7726], ["O", 0.0072, 0.3817, 0.6219], ["O", 0.7558, 0.7488, 0.4973], ["Al", 0.862, 0.7029, 0.5701], ["Al", 0.9725, 0.9537, 0.8379], ["O", 0.5197, 0.0392, 0.822], ["O", 0.4494, 0.3112, 0.544], ["O", 0.5709, 0.5115, 0.5321], ["Al", 0.7525, 0.7703, 0.869], ["Al", 0.977, 0.6979, 0.8402], ["O", 0.2655, 0.4074, 0.5357], ["O", 0.4986, 0.3346, 0.8453], ["O", 0.4517, 0.2096, 0.9125], ["O", 0.5877, 0.2803, 0.6214], ["O", 0.9014, 0.3569, 0.4736], ["O", 0.3907, 0.383, 0.9746], ["Al", 0.6064, 0.1021, 0.7825], ["O", 0.1498, 0.2174, 0.5724], ["O", 0.8057, 0.0467, 0.942]]}, "structure_after_r2scan": {"lattice_angstrom": [[11.81, 0.0, 0.0], [0.0, 11.81, 0.0], [0.0, 0.0, 32.962]], "sites_fractional": [["In", 0.987, 0.0185, 0.4512], ["In", 0.2811, 0.2737, 0.4575], ["In", 0.0083, 0.4778, 0.4512], ["In", 0.2164, 0.7233, 0.4537], ["In", 0.4713, 0.9732, 0.4445], ["In", 0.7674, 0.2709, 0.4382], ["In", 0.5002, 0.5088, 0.4354], ["In", 0.744, 0.7376, 0.4369], ["P", 0.1367, 0.362, 0.4061], ["P", 0.3723, 0.1297, 0.4066], ["P", 0.1162, 0.8783, 0.4092], ["P", 0.3589, 0.6342, 0.402], ["P", 0.6247, 0.3739, 0.3978], ["P", 0.879, 0.1303, 0.3983], ["P", 0.6199, 0.8757, 0.4007], ["P", 0.8895, 0.6134, 0.4045], ["In", 0.0078, 0.2541, 0.357], ["In", 0.2459, 0.9975, 0.3613], ["In", 0.0029, 0.7539, 0.3596], ["In", 0.2469, 0.497, 0.3588], ["In", 0.4952, 0.2425, 0.3573], ["In", 0.7495, 0.0003, 0.3575], ["In", 0.4945, 0.7483, 0.3573], ["In", 0.7558, 0.5033, 0.3571], ["P", 0.125, 0.125, 0.3135], ["P", 0.375, 0.375, 0.3135], ["P", 0.125, 0.625, 0.3135], ["P", 0.375, 0.875, 0.3135], ["P", 0.625, 0.125, 0.3135], ["P", 0.875, 0.375, 0.3135], ["P", 0.625, 0.625, 0.3135], ["P", 0.875, 0.875, 0.3135], ["In", 0.0, 0.0, 0.2687], ["In", 0.25, 0.25, 0.2687], ["In", 0.0, 0.5, 0.2687], ["In", 0.25, 0.75, 0.2687], ["In", 0.5, 0.0, 0.2687], ["In", 0.75, 0.25, 0.2687], ["In", 0.5, 0.5, 0.2687], ["In", 0.75, 0.75, 0.2687], ["P", 0.125, 0.375, 0.2239], ["P", 0.375, 0.125, 0.2239], ["P", 0.125, 0.875, 0.2239], ["P", 0.375, 0.625, 0.2239], ["P", 0.625, 0.375, 0.2239], ["P", 0.875, 0.125, 0.2239], ["P", 0.625, 0.875, 0.2239], ["P", 0.875, 0.625, 0.2239], ["In", 0.0, 0.25, 0.1791], ["In", 0.25, 0.0, 0.1791], ["In", 0.0, 0.75, 0.1791], ["In", 0.25, 0.5, 0.1791], ["In", 0.5, 0.25, 0.1791], ["In", 0.75, 0.0, 0.1791], ["In", 0.5, 0.75, 0.1791], ["In", 0.75, 0.5, 0.1791], ["P", 0.125, 0.125, 0.1344], ["P", 0.375, 0.375, 0.1344], ["P", 0.125, 0.625, 0.1344], ["P", 0.375, 0.875, 0.1344], ["P", 0.625, 0.125, 0.1344], ["P", 0.875, 0.375, 0.1344], ["P", 0.625, 0.625, 0.1344], ["P", 0.875, 0.875, 0.1344], ["In", 0.9926, 0.0102, 0.0879], ["In", 0.2455, 0.2527, 0.0901], ["In", 0.999, 0.4998, 0.0882], ["In", 0.2499, 0.7472, 0.0918], ["In", 0.4957, 0.0046, 0.0906], ["In", 0.756, 0.2511, 0.0863], ["In", 0.5104, 0.4897, 0.0906], ["In", 0.747, 0.7548, 0.0888], ["P", 0.1204, 0.3697, 0.0424], ["P", 0.3698, 0.1272, 0.0472], ["P", 0.1257, 0.8748, 0.049], ["P", 0.3773, 0.6161, 0.0522], ["P", 0.6326, 0.3783, 0.0395], ["P", 0.883, 0.1383, 0.0372], ["P", 0.6172, 0.8821, 0.045], ["P", 0.8772, 0.633, 0.0445], ["In", 0.0474, 0.2277, 0.9857], ["In", 0.2673, 0.9736, 0.0048], ["In", 0.9741, 0.7945, 0.0047], ["In", 0.2694, 0.4843, 0.0066], ["In", 0.4902, 0.2532, 0.0006], ["In", 0.7264, 0.0229, 0.9997], ["In", 0.4928, 0.7435, 0.0077], ["In", 0.7391, 0.5325, 0.9973], ["Al", 0.8777, 0.6173, 0.9103], ["O", 0.2183, 0.7425, 0.8072], ["Al", 0.2337, 0.9104, 0.7153], ["Al", 0.6445, 0.6379, 0.5125], ["O", 0.2487, 0.9775, 0.8097], ["Al", 0.2461, 0.6674, 0.6821], ["Al", 0.3699, 0.2572, 0.8699], ["O", 0.0741, 0.3149, 0.8464], ["Al", 0.2956, 0.1176, 0.641], ["Al", 0.1395, 0.3163, 0.8936], ["Al", 0.6648, 0.0814, 0.5201], ["O", 0.9046, 0.4386, 0.7597], ["O", 0.6666, 0.4745, 0.7453], ["O", 0.0115, 0.917, 0.6544], ["O", 0.0925, 0.8679, 0.7359], ["O", 0.1153, 0.7848, 0.5954], ["O", 0.6586, 0.6671, 0.6523], ["Al", 0.0775, 0.8497, 0.5477], ["Al", 0.4099, 0.4412, 0.5241], ["O", 0.9919, 0.6997, 0.7863], ["O", 0.3574, 0.1713, 0.5936], ["O", 0.4486, 0.1083, 0.7587], ["Al", 0.3709, 0.0592, 0.8017], ["Al", 0.6443, 0.5072, 0.5787], ["Al", 0.0838, 0.7854, 0.9029], ["Al", 0.7225, 0.0115, 0.6943], ["Al", 0.9651, 0.9116, 0.7074], ["Al", 0.1514, 0.8811, 0.6337], ["O", 0.8202, 0.7639, 0.9136], ["O", 0.1561, 0.9682, 0.5184], ["O", 0.2273, 0.7612, 0.9005], ["Al", 0.5463, 0.2114, 0.6682], ["Al", 0.6612, 0.3219, 0.7444], ["O", 0.4087, 0.6649, 0.6848], ["O", 0.0575, 0.8352, 0.8517], ["O", 0.8316, 0.8745, 0.9866], ["O", 0.596, 0.6245, 0.9741], ["O", 0.5543, 0.9256, 0.5963], ["O", 0.8431, 0.2822, 0.5615], ["O", 0.4105, 0.1532, 0.6739], ["Al", 0.4025, 0.8944, 0.6011], ["Al", 0.4484, 0.7468, 0.7297], ["O", 0.7444, 0.5938, 0.5526], ["O", 0.711, 0.3806, 0.8609], ["O", 0.466, 0.7295, 0.9172], ["O", 0.2817, 0.9703, 0.6213], ["Al", 0.8016, 0.1066, 0.8952], ["O", 0.8958, 0.192, 0.7906], ["O", 0.7107, 0.0347, 0.8157], ["Al", 0.5516, 0.8942, 0.54], ["Al", 0.881, 0.2415, 0.5135], ["O", 0.087, 0.5698, 0.5612], ["O", 0.8349, 0.5288, 0.9473], ["O", 0.5382, 0.2819, 0.7151], ["Al", 0.9734, 0.212, 0.8397], ["O", 0.7942, 0.0247, 0.6118], ["O", 0.2127, 0.9698, 0.884], ["O", 0.4214, 0.7467, 0.6094], ["O", 0.5989, 0.5415, 0.8192], ["O", 0.2858, 0.3712, 0.8909], ["Al", 0.356, 0.6821, 0.8141], ["Al", 0.8565, 0.3519, 0.6076], ["O", 0.1474, 0.5633, 0.4778], ["O", 0.8451, 0.7847, 0.8321], ["O", 0.9866, 0.144, 0.6388], ["O", 0.0316, 0.9913, 0.5748], ["O", 0.8637, 0.9109, 0.4675], ["O", 0.3905, 0.9007, 0.5481], ["O", 0.0427, 0.0743, 0.8354], ["Al", 0.3982, 0.2097, 0.7252], ["Al", 0.4888, 0.8368, 0.8806], ["O", 0.9899, 0.1375, 0.5042], ["Al", 0.1594, 0.1937, 0.7049], ["Al", 0.8597, 0.7803, 0.7768], ["O", 0.7503, 0.4639, 0.6157], ["O", 0.0887, 0.3407, 0.9424], ["Al", 0.1967, 0.5416, 0.5296], ["O", 0.623, 0.1435, 0.5669], ["Al", 0.6296, 0.2701, 0.8461], ["O", 0.8676, 0.9696, 0.8798], ["Al", 0.6148, 0.0064, 0.857], ["O", 0.8175, 0.6075, 0.6952], ["O", 0.7998, 0.2476, 0.6412], ["O", 0.5204, 0.971, 0.901], ["O", 0.3443, 0.0278, 0.9514], ["O", 0.1888, 0.1733, 0.8941], ["O", 0.5408, 0.0111, 0.5016], ["O", 0.7914, 0.2651, 0.7216], ["Al", 0.1892, 0.0846, 0.8475], ["O", 0.2041, 0.6539, 0.7316], ["O", 0.0118, 0.2341, 0.7144], ["Al", 0.2164, 0.0618, 0.9268], ["Al", 0.0771, 0.2534, 0.6197], ["Al", 0.8093, 0.5361, 0.7428], ["O", 0.8913, 0.209, 0.882], ["O", 0.5703, 0.1099, 0.9753], ["Al", 0.8142, 0.0616, 0.7796], ["Al", 0.0769, 0.6317, 0.6077], ["O", 0.3457, 0.8671, 0.4658], ["O", 0.6609, 0.1439, 0.877], ["Al", 0.9467, 0.0143, 0.6177], ["O", 0.1724, 0.5999, 0.6449], ["Al", 0.4491, 0.6562, 0.5657], ["O", 0.6682, 0.6327, 0.8853], ["Al", 0.5633, 0.6145, 0.9224], ["Al", 0.6981, 0.9025, 0.6148], ["O", 0.3649, 0.5587, 0.84], ["Al", 0.8933, 0.1915, 0.6807], ["O", 0.4932, 0.4927, 0.9043], ["Al", 0.2361, 0.8559, 0.8459], ["O", 0.764, 0.7921, 0.5929], ["Al", 0.7937, 0.5884, 0.6433], ["O", 0.4572, 0.6649, 0.7744], ["Al", 0.5084, 0.6595, 0.6443], ["O", 0.917, 0.6337, 0.6141], ["Al", 0.3218, 0.7168, 0.9373], ["Al", 0.1265, 0.7335, 0.7645], ["O", 0.6358, 0.2402, 0.7905], ["O", 0.8568, 0.5794, 0.8561], ["O", 0.2639, 0.2528, 0.7344], ["Al", 0.2814, 0.888, 0.5125], ["Al", 0.4775, 0.078, 0.9342], ["O", 0.602, 0.7286, 0.7282], ["O", 0.1926, 0.2258, 0.6523], ["O", 0.6987, 0.8815, 0.6697], ["O", 0.015, 0.6569, 0.892], ["Al", 0.9156, 0.2966, 0.7516], ["Al", 0.3641, 0.4464, 0.9274], ["O", 0.1897, 0.7675, 0.5167], ["Al", 0.4962, 0.2198, 0.5807], ["Al", 0.6073, 0.6122, 0.7701], ["Al", 0.7208, 0.5198, 0.8513], ["O", 0.6257, 0.8481, 0.8576], ["O", 0.1351, 0.0763, 0.9717], ["O", 0.8724, 0.0422, 0.6999], ["Al", 0.4821, 0.4797, 0.848], ["Al", 0.1075, 0.1019, 0.5363], ["O", 0.3653, 0.8672, 0.7342], ["O", 0.3008, 0.571, 0.9492], ["O", 0.3998, 0.4055, 0.4715], ["O", 0.6903, 0.0471, 0.7438], ["Al", 0.7071, 0.1571, 0.6142], ["O", 0.0147, 0.8528, 0.9427], ["O", 0.3481, 0.5839, 0.5367], ["O", 0.2409, 0.1763, 0.5083], ["O", 0.3867, 0.8097, 0.8443], ["O", 0.7519, 0.1749, 0.4933], ["O", 0.5204, 0.563, 0.603], ["O", 0.7111, 0.9455, 0.5358], ["O", 0.2237, 0.8159, 0.6727], ["O", 0.6221, 0.6109, 0.4602], ["O", 0.2057, 0.0484, 0.6964], ["Al", 0.8666, 0.9019, 0.9334], ["O", 0.8505, 0.8171, 0.7229], ["Al", 0.7238, 0.746, 0.6967], ["O", 0.3118, 0.1694, 0.8315], ["O", 0.6441, 0.1011, 0.6619], ["O", 0.3387, 0.8014, 0.9813], ["Al", 0.8204, 0.8626, 0.514], ["O", 0.9363, 0.7927, 0.5398], ["O", 0.5451, 0.7393, 0.5356], ["Al", 0.2784, 0.2573, 0.5526], ["O", 0.9037, 0.9411, 0.7856], ["O", 0.7624, 0.655, 0.7733], ["O", 0.9934, 0.3722, 0.6233], ["O", 0.7471, 0.7429, 0.4989], ["Al", 0.8502, 0.6956, 0.5702], ["Al", 0.9596, 0.9457, 0.8379], ["O", 0.5042, 0.0312, 0.8224], ["O", 0.4364, 0.3059, 0.5449], ["O", 0.5593, 0.5046, 0.532], ["Al", 0.7395, 0.7632, 0.8691], ["Al", 0.9642, 0.6858, 0.8402], ["O", 0.2524, 0.3995, 0.5346], ["O", 0.486, 0.329, 0.8448], ["O", 0.4392, 0.2018, 0.9111], ["O", 0.5736, 0.2729, 0.6218], ["O", 0.8934, 0.3517, 0.4755], ["O", 0.383, 0.3768, 0.975], ["Al", 0.5911, 0.0916, 0.7821], ["O", 0.138, 0.2106, 0.5731], ["O", 0.7903, 0.0377, 0.9417]]}, "definitions": "The barrier for holes is the channel's valence edge less the insulator's, and that for electrons is the insulator's conduction edge less the channel's. By our own rule, the glass's valence edge passes over one filled level for every 20 anions, which in oxides usually puts it 0.2 to 0.7 eV under the highest, and with nitrogen can put it further. Its conduction edge passes over up to as many empty levels that are spread over fewer than ten atoms.", "run_times": ["r²SCAN and HSE06 on the channel's crystal in our DFT code (8 atoms): 28 s on 16 vCPUs (AMD EPYC).", "melt, quench and vibrations of the glass with PET-MAD, 6 runs (125 atoms): 1,840 to 2,189 s each on 4 vCPUs (Intel Xeon).", "r²SCAN relaxation of the glass in our DFT code, 6 runs (125 atoms): 111 to 282 s each on 16 vCPUs (AMD EPYC, Intel Xeon).", "levels of the glass in our DFT code, once with HSE06 and twice with dielectric-dependent PBE0, 6 runs (125 atoms): 141 to 354 s each on 16 vCPUs (AMD EPYC, Intel Xeon).", "melt and quench of the insulator on the channel with PET-MAD, 10 runs (270 atoms): 1,100 to 2,019 s each on 16 vCPUs (AMD EPYC, Intel Xeon).", "r²SCAN relaxation of the stack in our DFT code, 10 runs (270 atoms): 130 to 333 s each on 16 vCPUs (AMD EPYC, Intel Xeon)."]}